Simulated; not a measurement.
{"formula": "C13H22O", "space_group": "P2_1", "property": "electric field gradients and quadrupole couplings", "method": {"name": "r²SCAN+rVV10", "program": "dft", "known_error": "In our tests on 74 crystals, 83 quadrupole couplings of various elements lay typically 10% from the measured ones, and within 25% four times in five, though small ones can be far off."}, "notes": ["The gradients are for atoms at rest. Vzz is the tensor's principal value of largest size. A coupling is the size of eQVzz/h, for the isotope's tabulated quadrupole moment Q (Stone, IAEA, INDC(NDS)-0833, 2021). A site's number counts its element's sites in the structure's order.", "Our tests had no ²H. Where water or a CH₃, NH₃ or NH₄ group turns, a measured coupling is an average, and can be far smaller.", "The remaining notes are on the crystal's structure and ground state.", "In a crystal of molecules, the gap in r²SCAN+rVV10 was typically 35 to 45% narrower than by G₀W₀ in our tests."], "caution": "Some of these results are doubtful; see the notes after them.", "values": {"sites": {"C1": {"Vzz_1e21_V_per_m2": 0.43, "asymmetry": 0.62}, "C2": {"Vzz_1e21_V_per_m2": 0.65, "asymmetry": 0.7}, "C3": {"Vzz_1e21_V_per_m2": -0.33, "asymmetry": 0.27}, "C4": {"Vzz_1e21_V_per_m2": -0.63, "asymmetry": 0.87}, "C5": {"Vzz_1e21_V_per_m2": 0.77, "asymmetry": 0.84}, "C6": {"Vzz_1e21_V_per_m2": 0.35, "asymmetry": 0.36}, "C7": {"Vzz_1e21_V_per_m2": 0.64, "asymmetry": 1.0}, "C8": {"Vzz_1e21_V_per_m2": 0.54, "asymmetry": 0.95}, "C9": {"Vzz_1e21_V_per_m2": 0.27, "asymmetry": 0.21}, "C10": {"Vzz_1e21_V_per_m2": -0.4, "asymmetry": 0.4}, "C11": {"Vzz_1e21_V_per_m2": 0.36, "asymmetry": 0.8}, "C12": {"Vzz_1e21_V_per_m2": -0.51, "asymmetry": 0.94}, "C13": {"Vzz_1e21_V_per_m2": 5.71, "asymmetry": 0.16}, "H1": {"Vzz_1e21_V_per_m2": 2.83, "asymmetry": 0.03, "isotope": "2H", "quadrupole_coupling_size_MHz": 0.195, "highest_NQR_line_MHz": 0.148}, "H2": {"Vzz_1e21_V_per_m2": 2.78, "asymmetry": 0.02, "isotope": "2H", "quadrupole_coupling_size_MHz": 0.192, "highest_NQR_line_MHz": 0.145}, "H3": {"Vzz_1e21_V_per_m2": 2.69, "asymmetry": 0.01, "isotope": "2H", "quadrupole_coupling_size_MHz": 0.186, "highest_NQR_line_MHz": 0.14}, "H4": {"Vzz_1e21_V_per_m2": 2.76, "asymmetry": 0.02, "isotope": "2H", "quadrupole_coupling_size_MHz": 0.191, "highest_NQR_line_MHz": 0.144}, "H5": {"Vzz_1e21_V_per_m2": 2.8, "asymmetry": 0.01, "isotope": "2H", "quadrupole_coupling_size_MHz": 0.194, "highest_NQR_line_MHz": 0.146}, "H6": {"Vzz_1e21_V_per_m2": 2.73, "asymmetry": 0.03, "isotope": "2H", "quadrupole_coupling_size_MHz": 0.189, "highest_NQR_line_MHz": 0.143}, "H7": {"Vzz_1e21_V_per_m2": 2.71, "asymmetry": 0.03, "isotope": "2H", "quadrupole_coupling_size_MHz": 0.187, "highest_NQR_line_MHz": 0.142}, "H8": {"Vzz_1e21_V_per_m2": 2.79, "asymmetry": 0.03, "isotope": "2H", "quadrupole_coupling_size_MHz": 0.193, "highest_NQR_line_MHz": 0.146}, "H9": {"Vzz_1e21_V_per_m2": 2.8, "asymmetry": 0.02, "isotope": "2H", "quadrupole_coupling_size_MHz": 0.194, "highest_NQR_line_MHz": 0.146}, "H10": {"Vzz_1e21_V_per_m2": 2.67, "asymmetry": 0.02, "isotope": "2H", "quadrupole_coupling_size_MHz": 0.184, "highest_NQR_line_MHz": 0.139}, "H11": {"Vzz_1e21_V_per_m2": 2.81, "asymmetry": 0.02, "isotope": "2H", "quadrupole_coupling_size_MHz": 0.194, "highest_NQR_line_MHz": 0.146}, "H12": {"Vzz_1e21_V_per_m2": 2.65, "asymmetry": 0.02, "isotope": "2H", "quadrupole_coupling_size_MHz": 0.183, "highest_NQR_line_MHz": 0.138}, "H13": {"Vzz_1e21_V_per_m2": 2.8, "asymmetry": 0.03, "isotope": "2H", "quadrupole_coupling_size_MHz": 0.194, "highest_NQR_line_MHz": 0.146}, "H14": {"Vzz_1e21_V_per_m2": 2.8, "asymmetry": 0.02, "isotope": "2H", "quadrupole_coupling_size_MHz": 0.193, "highest_NQR_line_MHz": 0.146}, "H15": {"Vzz_1e21_V_per_m2": 2.55, "asymmetry": 0.01, "isotope": "2H", "quadrupole_coupling_size_MHz": 0.176, "highest_NQR_line_MHz": 0.133}, "H16": {"Vzz_1e21_V_per_m2": 2.78, "asymmetry": 0.04, "isotope": "2H", "quadrupole_coupling_size_MHz": 0.192, "highest_NQR_line_MHz": 0.146}, "H17": {"Vzz_1e21_V_per_m2": 2.8, "asymmetry": 0.02, "isotope": "2H", "quadrupole_coupling_size_MHz": 0.193, "highest_NQR_line_MHz": 0.146}, "H18": {"Vzz_1e21_V_per_m2": 2.67, "asymmetry": 0.01, "isotope": "2H", "quadrupole_coupling_size_MHz": 0.185, "highest_NQR_line_MHz": 0.139}, "H19": {"Vzz_1e21_V_per_m2": 2.79, "asymmetry": 0.03, "isotope": "2H", "quadrupole_coupling_size_MHz": 0.193, "highest_NQR_line_MHz": 0.146}, "H20": {"Vzz_1e21_V_per_m2": 2.74, "asymmetry": 0.02, "isotope": "2H", "quadrupole_coupling_size_MHz": 0.189, "highest_NQR_line_MHz": 0.143}, "H21": {"Vzz_1e21_V_per_m2": 2.7, "asymmetry": 0.0, "isotope": "2H", "quadrupole_coupling_size_MHz": 0.187, "highest_NQR_line_MHz": 0.14}, "H22": {"Vzz_1e21_V_per_m2": 2.82, "asymmetry": 0.02, "isotope": "2H", "quadrupole_coupling_size_MHz": 0.195, "highest_NQR_line_MHz": 0.147}, "O": {"Vzz_1e21_V_per_m2": -17.6, "asymmetry": 0.25, "Vzz_axis": "at 90° to its shortest bond (to C)", "isotope": "17O", "quadrupole_coupling_size_MHz": 10.9, "highest_NQR_line_MHz": 3.22}}}, "structure": {"cell": {"a": 7.165, "b": 6.105, "c": 13.088, "beta": 104.73}, "sites": [["C", "2a", 0.0114, 0, 0.2902], ["C", "2a", 0.0002, 0.0613, 0.859], ["C", "2a", 0.0575, 0.7566, 0.3125], ["C", "2a", 0.0915, 0.115, 0.7662], ["C", "2a", 0.0744, 0.7051, 0.4286], ["C", "2a", 0.1994, 0.6739, 0.1673], ["C", "2a", 0.2461, 0.683, 0.2875], ["C", "2a", 0.2529, 0.8133, 0.501], ["C", "2a", 0.2869, 0.5491, 0.002], ["C", "2a", 0.3535, 0.5635, 0.1221], ["C", "2a", 0.4171, 0.3392, 0.1703], ["C", "2a", 0.4215, 0.8106, 0.3479], ["C", "2a", 0.4371, 0.8041, 0.4652], ["H", "2a", 0.0041, 0.5401, 0.7928], ["H", "2a", -0.0192, 0.8844, 0.8638], ["H", "2a", 0.0547, 0.2585, 0.5479], ["H", "2a", 0.1208, 0.9641, 0.7279], ["H", "2a", 0.0915, 0.1121, 0.9355], ["H", "2a", 0.1203, 0.1092, 0.3379], ["H", "2a", 0.0864, 0.5275, 0.4394], ["H", "2a", 0.1266, 0.5377, 0.6922], ["H", "2a", 0.1573, 0.448, 0.9775], ["H", "2a", 0.1828, 0.8419, 0.136], ["H", "2a", 0.2286, 0.2016, 0.7931], ["H", "2a", 0.2277, 0.9897, 0.5069], ["H", "2a", 0.2974, 0.2222, 0.1535], ["H", "2a", 0.2525, 0.7112, 0.9668], ["H", "2a", 0.2665, 0.5129, 0.3154], ["H", "2a", 0.2838, 0.7491, 0.5815], ["H", "2a", 0.398, 0.476, 0.9689], ["H", "2a", 0.4098, 0.9843, 0.325], ["H", "2a", 0.4736, 0.3474, 0.256], ["H", "2a", 0.4429, 0.2493, 0.6651], ["H", "2a", 0.4804, 0.671, 0.1417], ["H", "2a", 0.5303, 0.2723, 0.1372], ["O", "2a", 0.4058, 0.3033, 0.4705]], "relaxed_in": "r²SCAN+rVV10", "starting_structure": "a measured one from the Crystallography Open Database"}, "ground_state": {"method": "r²SCAN+rVV10", "program": "dft", "energy_above_hull_meV_per_atom": 78, "magnetic_order": "none"}, "notes_on_the_results": {"notes": ["By Löwdin's projections, O's p orbital along the axis of Vzz holds 1.86 electrons, and the two across it 1.45 each on average. These counts move charge from anions to cations, so they compare only between sites with like neighbours, and to about 0.03 electron. In our tests such counts followed large changes of a gradient, but not always those of about 10%.", "Where the asymmetry is near 1, Vzz's sign and axis say little.", "The remaining notes are on the crystal's structure and ground state.", "Its volume ends 9% smaller than in the measured structure from which it began. The calculation leaves out thermal and zero-point expansion."]}, "run_times": {"this_property": ["r²SCAN+rVV10 single point with electric field gradients (72 atoms, 72 k-points): 22 s on 16 vCPUs (AMD EPYC).", "r²SCAN+rVV10 single point (72 atoms, 72 k-points): 44 s on 16 vCPUs (Intel Xeon).", "Together these used 18 vCPU-minutes."]}}